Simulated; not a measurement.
{"formula": "Sr2CuO2Cl2", "space_group": "I4/mmm", "property": "the electronic and static permittivities, Born charges and optical vibrations at Γ", "method": {"name": "the dielectric response, starting from the crystal as relaxed in B3LYP", "program": "our DFT code", "run_in": "B3LYP", "as_run": ["Our DFT code calculated the response to a field and the vibrations at Γ by perturbation theory in B3LYP, for the relaxed crystal, in its magnetic order and averaged over that order's domains. The force constants come from a coarser k-mesh than usual, on which soft polar vibrations come out too soft."], "by_quantity": ["birefringence: B3LYP, of the electrons alone, at long wavelengths; in size", "refractive index: B3LYP, of the electrons alone, at long wavelengths"], "in_general": "Perturbation theory gives the electronic permittivity and, except in most magnets, the Born charges. Where it can't take the ground state's functional, another stands in. Harmonic vibrations give the ions' part. Against measurements, r²SCAN's electronic permittivity was typically 5% off (HSE06's 2%), at worst 31% high or 66% low, and the top frequency 3%. Across 120 crystals, r²SCAN's static permittivity was typically 4% off below 20, and 21% above. Our DFT code gives the electrons' response and force constants. A repeat uses VASP. Our own scripts take slopes where runs give only forces or Berry phases, impose symmetry and sum rules, find the modes, and apply Gonze and Lee's formulas."}, "notes": ["Our DFT code calculated the response to a field and the vibrations at Γ by perturbation theory in B3LYP, for the relaxed crystal, in its magnetic order and averaged over that order's domains. The force constants come from a coarser k-mesh than usual, on which soft polar vibrations come out too soft."], "values": {"electronic_permittivity": 3.8, "static_permittivity": 10.6, "refractive_index": 1.949, "birefringence": 0.237, "lowest_optical_vibration_at_Γ_in_cm⁻¹": 86, "highest_vibration_at_Γ_without_the_longitudinal_shift_in_cm⁻¹": 490, "highest_vibration_at_Γ_with_the_longitudinal_shift_in_cm⁻¹": 546}, "structure": {"cell": {"a": 3.996, "c": 16.519}, "sites": [["Sr", "4e", 0, 0, 0.397], ["Cu", "2a", 0, 0, 0], ["O", "4c", 0, 0.5, 0], ["Cl", "4e", 0, 0, 0.1781]], "relaxed_in": "B3LYP", "starting_structure": "a measured one from the Crystallography Open Database"}, "notes_on_the_results": {"notes": ["Electronic permittivity ε∞, with the ions held: 4.10 in the plane of a and b and 3.20 along c, with a mean of 3.80. Well below the gap and above the vibrations, the mean gives a refractive index of 1.949, and the birefringence is 0.237, with the lower index for a field along c.", "Born charges in e, as means over directions: Sr +2.44, Cu +2.11 (principal values +1.06, +2.64 and +2.64), O −2.21 (principal values −3.13, −1.94 and −1.56), Cl −1.29.", "Static permittivity, with the ions free and the cell held: 10.7 in the plane of a and b and 10.2 along c, with a mean of 10.6. Of the 6.77 that the ions add to the mean, 2.05 comes from the vibration at 123 cm⁻¹ (kinetic energy 66% Cl and 34% Sr), 1.88 from that at 160 cm⁻¹ (46% Sr, 36% Cu and 11% O) and 1.22 from that at 319 cm⁻¹ (80% O and 20% Cu). The polar vibrations' mean frequency, weighted by what each adds and taken over inverse squares, is 155 cm⁻¹.", "Optical vibrations at Γ, without the longitudinal shift, in cm⁻¹: 86 (×2), 123*, 125* (×2), 144, 146*, 152 (×2), 160* (×2), 218, 225, 319* (×2), 365*, 490* (×2). Those marked * are infrared-active. The lowest one's kinetic energy is 78% Sr and 22% Cl, and the highest one's 93% O. With the field that a long polar wave brings, the highest frequency in any direction is 546 cm⁻¹, and that vibration's kinetic energy is 87% O and 11% Cu."]}, "run_times": {"this_calculation": ["Our DFT code, B3LYP DFPT Γ-point phonons with their ground state (14 atoms, 15 k-points, spin-polarised): 11 min on 32 vCPUs (AMD EPYC).", "Our DFT code, B3LYP single point (14 atoms, 36 k-points, spin-polarised): 55 s on 16 vCPUs (Intel Xeon).", "Our DFT code, B3LYP DFPT permittivity and Born charges with their ground state (14 atoms, 36 k-points, spin-polarised): 8.1 min on 32 vCPUs (AMD EPYC).", "Together these used 10 vCPU-hours."]}}